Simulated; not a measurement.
{"formula": "Sr4Ir", "space_group": "Cmce", "property": "magnetic moments under pressure", "method": {"name": "r²SCAN+rVV10, from cells of slightly less and more volume with the shape and atoms relaxed, at 0 K", "program": "dft", "known_error": "In our tests of r²SCAN on three strongly magnetic metals, the net moment's fall with pressure was within 12% of the measured one in two of them, but three times too small in YFe₂, and in 29 crystals whose d ln m/d ln V was 1 or more, another meta-GGA found no magnetic order in half, and typically differed by a factor of two in the rest."}, "notes": ["Its molecules, chains or layers are only weakly bound to one another, so the modulus, and any slope per GPa, is rough.", "The values leave out spin–orbit coupling."], "caution": "The crystal's structure or ground state is in some doubt; see the notes after the results.", "values": {"log_moment_slope_with_log_volume": null, "hydrostatic_bulk_modulus_GPa": 16.6}, "structure": {"cell": {"a": 8.424, "b": 14.85, "c": 7.039}, "sites": [["Sr", "8e", 0.25, 0.0759, 0.25], ["Sr", "8f", 0, 0.1619, 0.7788], ["Ir", "4a", 0, 0, 0]], "relaxed_in": "r²SCAN+rVV10", "starting_structure": "a calculated one from the Alexandria database"}, "ground_state": {"method": "r²SCAN+rVV10", "program": "dft", "energy_above_hull_meV_per_atom": 32, "magnetic_order": "ferromagnetic", "kind_of_order_is_decided_in_this_method": false}, "notes_on_the_results": {"notes": ["With 2% less and more volume (steps of 0.02 in ln V), and the shape and atoms relaxed, in the same magnetic order, the pressure changes by +0.35 and −0.32 GPa, which is a bulk modulus of 16.6 GPa. Each 1% of volume changes a by 0.23%, b by 0.45% and c by 0.31%.", "The remaining notes are on the crystal's structure and ground state.", "Another structure of this formula, one built by analogy with a form of Eu₄Ir, in space group I4_1/amd, lies 21 meV per atom below the crystal.", "The magnetic order is undecided, since no order with opposed spins was tried. DFT often gives a metal weak moments that the real one lacks, so this one's may not be real.", "A first run with spin–orbit coupling lost most or all of the spin moments, or their order. So the values with the coupling are from a repeat by direct minimisation, which ended with a free energy 0.7 meV per atom lower. On the same coarse k-mesh, a run without the coupling has 149% of the ground state's net moment, so these runs can't show what the coupling does to the ground state's own moments. The first runs, with the coupling and without it, were on the DFT code, and the repeats on 0.2.0."]}, "run_times": {"this_property": ["r²SCAN+rVV10 relaxation in a fixed cell, 6 runs (10 atoms, 192 k-points, spin-polarised): from 63 s (1 step) to 98 s (3 steps) on 16 vCPUs (AMD EPYC), summing to 8.2 min."]}}